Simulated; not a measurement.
{"formula": "SrZnO2", "space_group": "Pnma", "property": "point defect", "of": {"defect": "Li on Sr's site"}, "method": {"name": "r²SCAN supercell at one k-point, searched from several starting structures in PBEsol, corrected for its size, and set against HSE06's band edges, with the energies of the states that are stable or nearly so from a larger supercell of 192 atoms", "program": "VASP 6.6.1, with our DFT code for the band edges and the permittivity, and pydefect 0.10.1 for the correction", "known_error": "Twenty-four acceptors' levels were 0.26 eV from measured ones on average, and mostly too deep; formation energies were 0.5 eV off for Schottky and Frenkel pairs, nearly all in halides, and a like calculation of neutral oxygen vacancies was 0.8 eV off; those tests had no larger supercell, with which 21 acceptors' error fell from 0.22 to 0.16 eV."}, "notes": ["Charges from +3 to −1 were calculated, in a supercell of 96 atoms whose images lie 11.6 Å apart. There, at one mean-value k-point, away from Γ, VASP relaxed 43 defect structures with PBEsol, and then, with r²SCAN, the best at each charge that the defect held. A relaxation stops, often at its first step in the second functional, once it is predicted to gain under 4 meV more in the first or 8 meV in the second, and that gain is counted. One that runs out of steps may have up to 50 meV left. The size correction (after Kumagai and Oba) uses a static permittivity of 12.0 to 15.2 by axis.", "The remaining notes are on the crystal's structure and ground state.", "The gap in r²SCAN is typically 20 to 30% too narrow, by our tests."], "caution": "Some of these results are doubtful; see the notes after them.", "values": {"host_band_gap_eV": 3.85, "stable_charges": [1, -1], "further_charges_may_be_stable": true, "transition_levels": [{"charges": "+1/-1", "above_valence_band_eV": 0.34, "below_conduction_band_eV": 3.51}], "formation_energy_with_fermi_level_at_valence_band_top_eV": {"+1": 2.08, "-1": 2.76}, "formation_energy_with_fermi_level_in_mid_gap_eV": 0.83, "growth_for_these_energies": {"favours_the_defect": "most", "chemical_potentials_from_elements_at_0_K_eV": {"Li": -2.47, "Sr": -4.92}, "in_equilibrium_with": ["O₂ gas at 1000 K and 1 bar", "solid ZnO from the Materials Project", "solid Li₁₀Zn₄O₉ from the Materials Project"]}}, "structure": {"cell": {"a": 5.818, "b": 3.337, "c": 11.331}, "sites": [["Sr", "4c", 0.1924, 0.25, 0.131], ["Zn", "4c", 0.2934, 0.25, 0.8688], ["O", "4c", 0.0489, 0.25, 0.7418], ["O", "4c", 0.2619, 0.25, 0.4585]], "relaxed_in": "r²SCAN", "starting_structure": "a measured one from the Crystallography Open Database"}, "ground_state": {"method": "r²SCAN", "program": "our DFT code", "energy_above_hull_meV_per_atom": 0, "magnetic_order": "none"}, "notes_on_the_results": {"notes": ["Aligned by the mean electrostatic potential, HSE06's valence-band top lies 0.82 eV below r²SCAN's, and its conduction-band bottom 0.24 eV above r²SCAN's, whose gap is 2.78 eV with the supercell's settings. Unless it is said below, a deep level stays put while those edges move, so its depth changes by that edge's shift.", "With r²SCAN, VASP also relaxed the states that are stable or nearly so in a larger supercell, of 192 atoms whose images lie 15.1 Å apart, and corrected them likewise. That changed their energies by +0.05 eV at +1 and −0.02 eV at −1. The results include those changes, while the structures and any other state's energy are the first cell's. Counting from the valence-band top, the first cell alone gave (+1/−1) unsettled at 0.37 eV.", "The level (+1/−1) is where those two charges cross, but the charge 0 may be stable between them, since the search for a trapped hole found only one that has at most a quarter of its orbital on any one atom, and whose depth this method can't give. Such a carrier can still be a small polaron that one atom shares with its neighbours. By r²SCAN or r²SCAN+rVV10, with the self-interaction taken out, most that we examined had over two thirds of their orbital on seven atoms. The charge of +1 may not be stable at all, since the state at a charge of 0 may lie lower.", "At a charge of −1, it has 2 O at 1.98 Å and 1 Zn at 3.05 Å, where Sr had 7 O at 2.57 to 2.70 Å and 1 Zn at 3.03 Å (of which 5 O are now 2.82 to 3.96 Å away), and lies 1.0 Å off the site. At a charge of +1, it has 4 O at 2.07 to 2.18 Å, where Sr had 7 O at 2.57 to 2.70 Å and 1 Zn at 3.03 Å (of which 1 Zn is now 3.55 Å away and 3 O are now 3.00 to 3.16 Å away), and lies 0.8 Å off the site, and one O atom has moved 1.8 Å off its site, and two O have formed a bond of 1.54 Å.", "At a charge of +3 at least one starting structure didn't settle, or rearranged the whole cell, and is left out.", "These further numbers aren't settled. At a charge of 0 the search for a trapped hole found one that is bound by 0.62 eV, but only 19% of it lies on its leading atom. The distortion that traps the hole costs 0.48 eV, so that its light would peak at 2.75 eV.", "With the Fermi level at the valence-band top, the formation energy is 4.03 eV at a charge of +3 and 3.42 eV at +2. By these runs those charges are never stable, and in a larger cell the defect may not keep them.", "O₂ is taken as no richer than at 1000 K and 1 bar, and all else is at 0 K. With the Fermi level less than 1.09 eV below the conduction-band bottom its energy is below zero, so it would form until it had pushed the Fermi level back.", "The level (+1/−1) lies inside r²SCAN's own valence band, and would leave the gap if it moved with that edge to HSE06's. This Li has no valence electron left to give once the defect's charge is −1, so at +1 the further holes are on the host's atoms. Only the nearest neighbours are listed, so longer bonds may be left out. HSE06 often makes so wide a gap too narrow, by a few tenths of an eV or, in the widest, by over 2 eV, so levels may lie further from one edge or both than is given, and one just inside the true gap may be missed. The edges' error also passes into the formation energies of charged states, and of those with a shallow or localised carrier.", "The remaining notes are on the crystal's structure and ground state.", "Learned potentials relaxed some other structures of this formula and put them higher, and DFT didn't calculate them, so one may still be lower."]}, "run_times": {"this_property": ["Our DFT code, r²SCAN single point (16 atoms, 40 k-points): 11 s on 4 vCPUs (Intel Xeon 6975P-C).", "Our DFT code, HSE06 single point with band energies (16 atoms, 40 k-points, bands at 3 k-points): 47 s on 16 vCPUs (AMD EPYC 9R45).", "Our DFT code, r²SCAN single point with band energies (16 atoms, 135 k-points, bands at 4 k-points): 17 s on 4 vCPUs (Intel Xeon 6975P-C).", "Our DFT code, r²SCAN DFPT Γ-point phonons, permittivity and Born charges with their ground state (16 atoms, 64 k-points, further k-points of its own for the field's response): 5 s on one H100 GPU.", "pydefect, finite-size charge corrections, 58 runs: 2 to 3 s each on 4 vCPUs, summing to 2.2 min.", "Its runs, timed or not, include those on the perfect crystal, and any on an element, but not those behind its hull of competing phases."]}}